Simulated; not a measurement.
{"formula": "CaCu2Zn2", "space_group": "I4/mmm", "property": "plasma frequency and Fermi velocity", "method": {"name": "r²SCAN", "program": "The DFT code and BoltzTraP2 26.3.1", "known_error": "In our tests on 28 metals, its plasma frequencies missed the measured ones by 13% in the median and were mostly too high, most of all in the magnets Fe and FeSn, at 1.7 and 2.6 times the measured."}, "notes": ["BoltzTraP2 interpolated the bands from 525 irreducible k-points. The sums over the Fermi surface are at 300 K, without spin–orbit coupling. The plasma frequency is Drude's, unscreened. All electrons are taken to have one mean free path λ, which isn't calculated. Correlations that make electrons heavier are left out."], "structure": {"cell": {"a": 4.055, "c": 10.493}, "sites": [["Ca", "2a", 0, 0, 0], ["Cu", "4e", 0, 0, 0.386], ["Zn", "4d", 0, 0.5, 0.25]], "relaxed_in": "r²SCAN", "starting_structure": "a calculated one from the Alexandria database"}, "values": {"plasma_frequency_eV": 6.7, "rms_fermi_velocity_1e5_m_per_s": 8.67, "resistivity_times_mean_free_path_1e-16_ohm_m2": 10.2, "lowest_plasma_frequency_eV": 5.76, "highest_plasma_frequency_eV": 7.12, "resistivity_times_mean_free_path_along_best_axis_1e-16_ohm_m2": 9.09, "resistivity_times_mean_free_path_along_worst_axis_1e-16_ohm_m2": 13.4}, "ground_state": {"method": "r²SCAN", "program": "dft", "energy_above_hull_meV_per_atom": 62, "magnetic_order": "none"}, "notes_on_the_results": {"notes": ["The plasma frequency is 7.12 eV in the ab plane and 5.76 along c, with a root mean square of 6.70. On their own k-mesh, these sums have 0.39 states per eV and atom at the Fermi level.", "The resistivity times λ is 9.09 × 10⁻¹⁶ Ω m² in the ab plane and 13.4 along c, with a harmonic mean of 10.2."]}, "run_times": {"this_property": ["r²SCAN single point with band energies, 4 runs (5 atoms, 512 k-points): from 8 s (bands at 210 k-points) to 10 s (bands at 320 k-points) on 4 vCPUs, summing to 37 s.", "r²SCAN single point with band energies (5 atoms, 512 k-points, bands at 525 k-points): 6 s on 16 vCPUs (AMD EPYC).", "BoltzTraP2, band interpolation and Boltzmann transport, 3 runs (5 atoms, 5 bands): from 9 s (89 irreducible k-points) to 10 s (210 irreducible k-points) on 4 vCPUs (AMD EPYC), summing to 28 s.", "Together these used 5.9 vCPU-minutes."]}}